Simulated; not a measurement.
{"formula": "K3SmGa3B12S12I", "space_group": "P6_322", "property": "relaxed structure and ground state", "method": {"name": "r²SCANh", "program": "our DFT code", "in_general": "The crystal is relaxed with density functional theory in our DFT code, a plane-wave PAW code, using r²SCANh, a hybrid of r²SCAN with a tenth of exact exchange, with spin. DFT starts from a learned potential's guess (PET-MAD or PET-OMat) where that lies near the starting structure, and from the starting structure too where the guess goes far. A few collinear magnetic orders are tried wherever a moment survives, and the relaxation keeps the starting symmetry unless such an order lowers it. All this is at 0 K, for perfectly ordered crystals, without zero-point energy, spin–orbit coupling, a Hubbard U or long-range dispersion forces. Here r²SCAN relaxes each crystal first and searches its magnetic orders. r²SCANh then relaxes it again on a coarser k-mesh, and its energy is corrected to the usual mesh by the change that r²SCAN shows between the two. That leaves an error of about 2 meV per atom in an insulator, and up to 20 in a metal. Where both functionals give a crystal no moments and a gap of over 0.15 eV, and r²SCAN shows that the coarser mesh displaces its structure, that is corrected in the same way.", "caveats": ["Sm's empty 4f level may really lie below the conduction band, and narrow the gap.", "Holding 4f in the core can leave false steps in formation energy against La and Lu, which keep it in the valence. We haven't measured them in r²SCANh. A frozen 4f shell overstates the lanthanides' contraction. In our r²SCAN tests against measured cells, insulators' volumes were typically 2% too large with Pr or Nd and 1 to 2% too small with Dy to Tm, against 0.5% too large with Y, La or Lu.", "Spin–orbit coupling, which is left out, may narrow this gap. In our tests on 207 iodides, pooled over methods from PBE and r²SCAN to hybrids and G₀W₀, it took 0.2 eV off the gap in the median, and up to 0.5.", "Our PAW files hold the 4f electrons of Sm in the core, as those of a trivalent ion, so its 4f moments and levels are left out unless a method treats that shell by name."]}, "notes": ["Sm is calculated as trivalent, with its 4f electrons held in the core, so their moment and levels are left out. Its PAW file is pslibrary's, regenerated by Quantum ESPRESSO 7.5's atomic code with an added f projector that was set by agreement with VASP."], "structure": {"cell": {"a": 12.917, "c": 9.313}, "sites": [["K", "6g", 0.7822, 0, 0], ["Sm", "2c", "1/3", "2/3", 0.25], ["Ga", "6g", 0.4601, 0, 0], ["B", "12i", 0.2046, 0.5365, 0.7842], ["B", "12i", 0.2527, 0.5889, 0.6067], ["S", "12i", 0.0669, 0.3936, 0.8212], ["S", "12i", 0.1589, 0.5072, 0.4476], ["I", "2b", 0, 0, 0.25]], "relaxed_in": "r²SCANh", "starting_structure": "a measured one from the Crystallography Open Database", "before_relaxation": {"space_group": "P6_322", "cell": {"a": 12.921, "c": 9.318}, "sites": [["K", "6g", 0.7851, 0, 0], ["Sm", "2c", "1/3", "2/3", 0.25], ["Ga", "6g", 0.4618, 0, 0], ["B", "12i", 0.2034, 0.5358, 0.7832], ["B", "12i", 0.2504, 0.5879, 0.6062], ["S", "12i", 0.0645, 0.393, 0.8205], ["S", "12i", 0.1592, 0.5067, 0.4459], ["I", "2b", 0, 0, 0.25]]}}, "values": {"volume_Å3_per_atom": 21.03, "density_g_per_cm3": 2.76, "band_gap_eV": 3.39, "least_direct_gap_eV": 3.39, "magnetic_order_without_4f_moments": "none"}, "measured": ["Measured at an unlisted temperature: a = 12.921 Å and c = 9.318 Å (Guo et al., Chemical Communications, 2009; COD 7104623). The relaxed volume is 0.1% smaller. In the measured cell, the relaxed fractional coordinates put every atom within 0.04 Å of its measured place."], "notes_on_the_results": {"notes": ["Relaxed K₃SmGa₃B₁₂S₁₂I: space group P6_322, 64 atoms in the primitive cell, 21.03 Å³ per atom, 2.76 g/cm³", "Neighbours: K has 4 S (2 at 3.28 and 2 at 3.59 Å) and 2 I at 3.65 Å [2 more S at 4.02 Å]. Sm has 6 S at 2.84 Å [SmS₆ octahedron, angles 83 to 102°]. Ga has 4 S (2 at 2.24 and 2 at 2.34 Å) [GaS₄ tetrahedron, angles 104 to 117°]. B1 and B2 have 5 B at 1.76 to 1.81 Å and 1 S at 1.85 to 1.87 Å. S1 has 1 B at 1.85 Å, 1 Ga at 2.24 Å (B–S–Ga 97°) and 1 K at 3.59 Å. S2 has 1 B at 1.87 Å, 1 Ga at 2.34 Å (B–S–Ga 96°), 1 Sm at 2.84 Å and 1 K at 3.28 Å. I has 6 K at 3.65 Å.", "Formation energy: −0.958 eV per atom, from bcc K (space group Im-3m), rhombohedral Sm (space group R-3m), α-Ga (space group Cmce), α-rhombohedral B (space group R-3m), orthorhombic S₈ (space group Fddd) and solid I₂ (space group Cmce).", "Holding 4f in the core can leave false steps in formation energy against La and Lu, which keep it in the valence. We haven't measured them in r²SCANh. A frozen 4f shell overstates the lanthanides' contraction. In our r²SCAN tests against measured cells, insulators' volumes were typically 2% too large with Pr or Nd and 1 to 2% too small with Dy to Tm, against 0.5% too large with Y, La or Lu. Sm's empty 4f level may really lie below the conduction band, and narrow the gap.", "Magnetism: no moments. Sm's 4f moment is left out, since its 4f electrons are held in the core.", "r²SCAN had relaxed the crystal to 21.10 Å³ per atom.", "Band gap (r²SCANh): 3.39 eV, direct, at Γ. Spin–orbit coupling, which is left out, may narrow this gap. In our tests on 207 iodides, pooled over methods from PBE and r²SCAN to hybrids and G₀W₀, it took 0.2 eV off the gap in the median, and up to 0.5. On this structure r²SCAN's gap is 2.77 eV, and direct."]}, "run_times": {"this_calculation": ["The learned potential PET-OMat, first guess at the structure, which DFT may not use (64 atoms): 14 s on 4 vCPUs (Intel Xeon).", "Our DFT code, r²SCAN single point, 3 runs (64 atoms): from 21 s (12 k-points, spin-polarised) to 68 s (36 k-points) on 16 vCPUs, summing to 2.0 min.", "Our DFT code, r²SCAN single point (64 atoms, 2×2×2 k-mesh): 22 s on 4 vCPUs (AMD EPYC).", "Our DFT code, r²SCAN relaxation (64 atoms, 12 k-points, 6 steps): 22 s on 16 vCPUs (AMD EPYC).", "Our DFT code, r²SCANh relaxation (64 atoms, 2×2×2 k-mesh, 4 steps): 17 min on 32 vCPUs (Intel Xeon).", "Our DFT code, r²SCAN single point with band energies, 2 runs (64 atoms, 12 k-points): 18 s (bands at 3 k-points) and 79 s (bands at 28 k-points) on 16 vCPUs.", "Our DFT code, r²SCANh single point with band energies (64 atoms, 2×2×2 k-mesh, bands at 1 k-point): 6.4 min on 32 vCPUs (AMD EPYC).", "Together these used 13 vCPU-hours."]}}